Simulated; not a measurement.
{"conductor": "Pt2Al3 (space group P-3m1)", "space_group": "P-3m1 (164)", "shape": "a free-standing (10-10) film with both faces ending in Al", "atoms_in_the_bare_cut's_repeat": "Al10Pt6", "nominal_thickness_nm_at_r²SCAN's_lattice": 1.17, "series": ["The (10-10) films of Pt2Al3 (space group P-3m1) with both faces ending in Al", "Conductors' bare films of about 1.15 nm in thickness"], "about": "The ballistic conductance counts the channels that are open along the current, with the atoms at rest. It's the most that this perfect periodic structure could pass, with ideal contacts, and isn't a resistivity: a real line conducts far less once it's longer than a mean free path, and roughness can scatter its surface's states most.", "method": "Plane-wave PAW DFT in VASP, in r²SCAN, PBEsol, RPBE and PBEsol+SOC, at 450 eV, with the datasets Al and Pt, about 15 Å of vacuum and no dipole correction. The structure is r²SCAN's, and in PBEsol and RPBE it's scaled evenly to that method's own bulk volume, without being relaxed again. PBEsol+SOC adds spin–orbit coupling to PBEsol's converged potential, without further self-consistency. The self-consistent run, which gives the work function, has a Gaussian smearing of 0.06 eV, and k-points that span 60 Å or more. In its fixed potential we took the bands and their slopes at 285 k-points in r²SCAN, on a mesh that is 2 times as fine near the Fermi level. Our own script then continued each level linearly across its cell of that mesh, found the chemical potential at 300 K, and averaged the number of open channels over the electrons' energies. The bulk's values are calculated likewise, along the same direction. The nominal thickness is that of a layer that holds the conductor's atoms at the bulk's mean volume for an atom. The excess energy is at 0 K, over as much of the bulk crystal as its atoms make, with the rest as Al metal. That is a lower bound, as the conductor may form a richer compound before it can stand beside that element. 1 fΩ m² is 10⁻¹⁵ Ω m², and one quantum is 77.5 µS.", "structure_found_by": "It's a flat cut through the crystal. It keeps r²SCAN's bulk lattice along its plane, in the shortest repeat. PBEsol relaxed all its atoms, both as cut and from a shaken start with no symmetry. The shaken one ended no lower, to within 6 meV, so r²SCAN then relaxed the other. Longer repeats and other packings weren't searched, so it needn't be the lowest form, and a real film might reconstruct or break up. r²SCAN's relaxation has 0.1 eV of smearing, and k-points that span 40 Å or more. With those it also tried a start with parallel moments and one with mixed signs. No moment of 0.1 μB stayed that lowers the cell by 3 meV, so the final runs start with no spin.", "tests": "Our sums gave free electrons' exact conductance within 1% in one, two and three dimensions, but they can miscount at a node or a small gap, usually upwards, unless the mesh there is very fine. Several metals' bulk conductances are within about 1% of those that a second code, our DFT code, gave by another method, and CoSi's and CuAl2's within 3%. A finer mesh moved most tested bulks' by at most about 1%. In seven films, of Cu, Ru, Mo, NiAl, MoP, CoSi and NbAs, a cutoff of 600 eV, 5 Å more vacuum, denser k-points or a finer mesh for the bands moved r²SCAN's conductance by at most 1.1%, its excess energy by 0.4% and its work function by 0.03 eV (0.7%). ", "lab_check": "The conductance hasn't been checked against measurements. The work functions missed our check, on 24 clean faces of ten elements, in films of 1.5 nm or more, against Derry, Kern and Worth's recommended values (as arXiv:1902.07811 quotes them). On average r²SCAN's were 0.28 eV (5.9%) off, PBEsol's 0.20 eV (4.2%) and RPBE's 0.41 eV (8.7%), mostly too low, where our mark was 5%. Their changes between faces were 38 to 43% off, against a mark of 35%, though about 89% had the right sign.", "results": {"r²SCAN": {"ballistic_conductance_along": {"[1-210]": {"in_quanta_of_2e2_over_h_per_nm_of_width": 5.26, "per_area_of_the_cross_section_per_fOhm_m2": 0.349, "the_bulk's_per_fOhm_m2": 0.484, "over_the_bulk's": 0.722, "quanta_with_the_chemical_potential_shifted_by_eV": {"-0.2": 5.74, "-0.1": 5.59, "+0.1": 4.9, "+0.2": 5.0}, "conductivity_over_the_bulk's_if_all_states_had_one_lifetime": 0.709}, "[0001]": {"in_quanta_of_2e2_over_h_per_nm_of_width": 3.56, "per_area_of_the_cross_section_per_fOhm_m2": 0.236, "the_bulk's_per_fOhm_m2": 0.32, "over_the_bulk's": 0.738, "quanta_with_the_chemical_potential_shifted_by_eV": {"-0.2": 3.04, "-0.1": 3.16, "+0.1": 3.49, "+0.2": 3.5}, "conductivity_over_the_bulk's_if_all_states_had_one_lifetime": 0.565}}, "density_of_states_at_the_chemical_potential_per_eV_and_atom_of_the_conductor": 0.154, "the_bulk's_density_of_states": 0.167, "work_function_eV": 3.87, "excess_energy_eV_per_atom": 0.234, "excess_energy_per_nominal_surface_J_m2": 1.37}, "PBEsol": {"lengths_scaled_by": 0.9989, "ballistic_conductance_along": {"[1-210]": {"in_quanta_of_2e2_over_h_per_nm_of_width": 5.29, "per_area_of_the_cross_section_per_fOhm_m2": 0.352, "the_bulk's_per_fOhm_m2": 0.485, "over_the_bulk's": 0.725, "quanta_with_the_chemical_potential_shifted_by_eV": {"-0.2": 5.99, "-0.1": 5.66, "+0.1": 4.96, "+0.2": 5.64}, "conductivity_over_the_bulk's_if_all_states_had_one_lifetime": 0.711}, "[0001]": {"in_quanta_of_2e2_over_h_per_nm_of_width": 3.58, "per_area_of_the_cross_section_per_fOhm_m2": 0.238, "the_bulk's_per_fOhm_m2": 0.33, "over_the_bulk's": 0.723, "quanta_with_the_chemical_potential_shifted_by_eV": {"-0.2": 3.21, "-0.1": 3.2, "+0.1": 3.51, "+0.2": 3.85}, "conductivity_over_the_bulk's_if_all_states_had_one_lifetime": 0.552}}, "density_of_states_at_the_chemical_potential_per_eV_and_atom_of_the_conductor": 0.161, "the_bulk's_density_of_states": 0.176, "work_function_eV": 3.85, "excess_energy_eV_per_atom": 0.242, "excess_energy_per_nominal_surface_J_m2": 1.42}, "RPBE": {"lengths_scaled_by": 1.0132, "ballistic_conductance_along": {"[1-210]": {"in_quanta_of_2e2_over_h_per_nm_of_width": 5.2, "per_area_of_the_cross_section_per_fOhm_m2": 0.341, "the_bulk's_per_fOhm_m2": 0.474, "over_the_bulk's": 0.72, "quanta_with_the_chemical_potential_shifted_by_eV": {"-0.2": 6.15, "-0.1": 5.65, "+0.1": 5.0, "+0.2": 6.35}, "conductivity_over_the_bulk's_if_all_states_had_one_lifetime": 0.72}, "[0001]": {"in_quanta_of_2e2_over_h_per_nm_of_width": 3.6, "per_area_of_the_cross_section_per_fOhm_m2": 0.236, "the_bulk's_per_fOhm_m2": 0.323, "over_the_bulk's": 0.731, "quanta_with_the_chemical_potential_shifted_by_eV": {"-0.2": 3.34, "-0.1": 3.3, "+0.1": 3.56, "+0.2": 4.12}, "conductivity_over_the_bulk's_if_all_states_had_one_lifetime": 0.583}}, "density_of_states_at_the_chemical_potential_per_eV_and_atom_of_the_conductor": 0.159, "the_bulk's_density_of_states": 0.181, "work_function_eV": 3.77, "excess_energy_eV_per_atom": 0.2, "excess_energy_per_nominal_surface_J_m2": 1.14}, "PBEsol+SOC": {"lengths_scaled_by": 0.9989, "ballistic_conductance_along": {"[1-210]": {"in_quanta_of_2e2_over_h_per_nm_of_width": 5.11, "per_area_of_the_cross_section_per_fOhm_m2": 0.34, "the_bulk's_per_fOhm_m2": 0.478, "over_the_bulk's": 0.711, "quanta_with_the_chemical_potential_shifted_by_eV": {"-0.2": 5.83, "-0.1": 5.53, "+0.1": 4.78, "+0.2": 5.18}, "conductivity_over_the_bulk's_if_all_states_had_one_lifetime": 0.632}, "[0001]": {"in_quanta_of_2e2_over_h_per_nm_of_width": 3.34, "per_area_of_the_cross_section_per_fOhm_m2": 0.222, "the_bulk's_per_fOhm_m2": 0.304, "over_the_bulk's": 0.73, "quanta_with_the_chemical_potential_shifted_by_eV": {"-0.2": 3.13, "-0.1": 3.09, "+0.1": 3.28, "+0.2": 3.44}, "conductivity_over_the_bulk's_if_all_states_had_one_lifetime": 0.548}}, "density_of_states_at_the_chemical_potential_per_eV_and_atom_of_the_conductor": 0.156, "the_bulk's_density_of_states": 0.178}}, "agreement_on_the_conductance_per_area": {"[1-210]": {"range_across_methods_as_percent_of_their_mean": 3, "it_is": "below the bulk's in every method"}, "[0001]": {"range_across_methods_as_percent_of_their_mean": 7, "it_is": "below the bulk's in every method"}}, "inside_the_film": {"about": "In r²SCAN. The shares of the conductance along [1-210] weigh each state by its projections on the atoms' spheres, which favour d orbitals.", "layers": 10, "spacings_of_the_top_layers_in_the_bulk_and_here_A": [[1.215, 1.19], [1.215, 1.211], [1.215, 1.151]], "percent_of_the_conductance_by_layer_from_the_top": [["Al", 3.0], ["AlPt", 12.3], ["AlPt", 14.1], ["Al", 1.7], ["AlPt", 18.9], ["AlPt", 18.9], ["Al", 1.7], ["AlPt", 14.1], ["AlPt", 12.3], ["Al", 3.0]]}, "structure_in_r²SCAN": {"repeat_A": [[4.2083, 0.0, 0.0], [0.0, 5.1892, 0.0]], "currents'_directions": {"[1-210]": [1.0, 0.0, 0.0], "[0001]": [0.0, 1.0, 0.0]}, "atoms_A": [["Al", 2.104, 0.361, 7.542], ["Pt", 0.0, 0.771, 8.637], ["Al", 0.0, 3.268, 8.826], ["Pt", 2.104, 4.263, 9.904], ["Al", 2.104, 1.779, 9.98], ["Al", 0.0, 0.003, 11.094], ["Pt", 2.104, 0.857, 12.366], ["Al", 2.104, 3.359, 12.342], ["Pt", 0.0, 4.333, 13.534], ["Al", 0.0, 1.83, 13.558], ["Al", 2.104, -0.003, 14.806], ["Pt", 0.0, 0.926, 15.996], ["Al", 0.0, 3.41, 15.92], ["Pt", 2.104, 4.419, 17.263], ["Al", 2.104, 1.921, 17.074], ["Al", 0.0, -0.361, 18.358]]}, "run_times": ["r²SCAN relaxation of a bulk crystal, in VASP, 4 runs (1 to 5 atoms): 12 to 203 s each on 16 vCPUs (AMD EPYC, Intel Xeon).", "r²SCAN bands of a bulk crystal, in VASP (5 atoms): 246 s on 32 vCPUs (AMD EPYC).", "PBEsol relaxation of a bulk crystal, in VASP, 4 runs (1 to 5 atoms): 6 to 69 s each on 16 vCPUs (AMD EPYC).", "PBEsol bands of a bulk crystal, in VASP (5 atoms): 150 s on 32 vCPUs (Intel Xeon).", "RPBE relaxation of a bulk crystal, in VASP, 4 runs (1 to 5 atoms): 6 to 86 s each on 16 vCPUs (AMD EPYC).", "RPBE bands of a bulk crystal, in VASP (5 atoms): 104 s on 32 vCPUs (AMD EPYC).", "PBEsol bands with spin–orbit coupling of a bulk crystal, in VASP (5 atoms): 819 s on 32 vCPUs (AMD EPYC).", "PBEsol relaxation of a film, in VASP, 2 runs (16 atoms): 347 to 604 s each on 16 vCPUs (AMD EPYC).", "r²SCAN relaxation of a film, in VASP (16 atoms): 511 s on 16 vCPUs (Intel Xeon).", "r²SCAN single point of a film, in VASP, 2 runs (16 atoms): 621 to 881 s each on 16 vCPUs (AMD EPYC, Intel Xeon).", "r²SCAN bands of a film, in VASP (16 atoms): 3,831 s on 16 vCPUs (Intel Xeon).", "r²SCAN single point of a bulk crystal, in VASP, 2 runs (1 to 5 atoms): 20 to 720 s each on 16 vCPUs (AMD EPYC).", "PBEsol bands of a film, in VASP (16 atoms): 2,055 s on 16 vCPUs (AMD EPYC).", "PBEsol single point of a bulk crystal, in VASP, 2 runs (1 to 5 atoms): 5 to 121 s each on 16 vCPUs (AMD EPYC).", "RPBE bands of a film, in VASP (16 atoms): 1,971 s on 16 vCPUs (AMD EPYC).", "RPBE single point of a bulk crystal, in VASP, 2 runs (1 to 5 atoms): 37 to 217 s each on 16 vCPUs (AMD EPYC).", "PBEsol bands with spin–orbit coupling of a film, in VASP (16 atoms): 10,779 s on 16 vCPUs (AMD EPYC)."]}